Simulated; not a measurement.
{"formula": "KTlBe2Cl6", "space_group": "C2/c", "property": "orbital make-up of the electronic states", "method": {"name": "r²SCAN+rVV10, with Löwdin's projections of the states", "program": "our DFT code", "known_error": "In our tests on 61 crystals, our DFT code and VASP agreed within 0.05 eV on a centre and 1 point on a share nine times in ten, but another choice of orbitals often changes a share by 10 to 60% of itself, and typically moves a centre by 0.1 eV, or by 0.3 for an early metal's d and 0.7 for a metal's p."}, "notes": ["Our DFT code projects the states on free atoms' orbitals, made orthogonal by Löwdin's method, and our own script averages over energy, so counts and shares are approximate.", "A shell's centre is the mean energy of the middle 80% of its filled states, over all its element's atoms, and its marks are the means around their 10% and 90% points. Its count includes its share of the bonds, so a formally empty shell has one too.", "Energies are from the valence-band top, and states are counted down to −17 eV. A shell may have gaps between its marks, so its centre is a mean and needn't be a level. Weight in a distant band can pull a mark far out, and the centre too.", "The shares of the highest filled and the lowest empty state are means over any states that are degenerate with them. Those within 0.3 eV can differ, since a flatter band nearby can outweigh that state.", "The rest of the states lies in shells that aren't named, such as most elements' outer s, or in no orbital, as between the atoms. Most metals' empty p shells aren't projected on, so their neighbours' counts and shares take in part of that weight.", "These states are calculated without spin–orbit coupling, which would split Tl 6p.", "The remaining notes are on the crystal's structure and ground state.", "Without spin–orbit coupling, the gap in r²SCAN+rVV10 of a halide of Tl or Pb is typically about 10% too narrow.", "With spin–orbit coupling a gap in r²SCAN+rVV10 is usually too narrow, so it needn't be nearer the real one than the gap without."], "structure": {"cell": {"a": 13.042, "b": 10.871, "c": 8.284, "beta": 111.96}, "sites": [["K", "4e", 0, 0.1196, 0.25], ["Tl", "4e", 0, 0.6385, 0.25], ["Be", "8f", 0.2378, 0.3967, 0.1671], ["Cl", "8f", 0.1132, 0.1076, 0.6618], ["Cl", "8f", 0.1551, 0.2456, 0.1095], ["Cl", "8f", 0.173, 0.4553, 0.5438]], "relaxed_in": "r²SCAN+rVV10", "starting_structure": "a calculated one from the Alexandria database"}, "values": {"filled_shells": {"K 3p": {"electrons_per_atom": 6.0, "centre_eV": -11.6, "lower_mark_eV": -11.6, "upper_mark_eV": -11.6}, "Tl 6s": {"electrons_per_atom": 1.9, "centre_eV": -2.46, "lower_mark_eV": -4.0, "upper_mark_eV": -0.1}, "Tl 6p": {"electrons_per_atom": 0.6, "centre_eV": null, "lower_mark_eV": null, "upper_mark_eV": -1.1}, "Cl 3p": {"electrons_per_atom": 5.4, "centre_eV": -1.81, "lower_mark_eV": -3.5, "upper_mark_eV": -0.7}}, "shares_within_0.3_eV_of_the_valence_band_top_percent": {"Cl 3p": 68, "Tl 6s": 31, "the rest": 1}, "shares_within_0.3_eV_of_the_conduction_band_bottom_percent": {"Tl 6p": 71, "Cl 3p": 6, "the rest": 22}, "shares_of_the_highest_filled_state_percent": {"Cl 3p": 67, "Tl 6s": 32, "the rest": 1}, "shares_of_the_lowest_empty_state_percent": {"Tl 6p": 82, "Cl 3p": 3, "the rest": 15}}, "ground_state": {"method": "r²SCAN+rVV10", "program": "our DFT code", "energy_above_hull_meV_per_atom": 65, "magnetic_order": "none"}, "notes_on_the_results": {"notes": ["Part of Tl 6p lies far down, among the s bands, which pull its lower mark down to −14.3 eV, and can pull its centre too, which comes out at −3.79 eV, so neither is given as a value.", "The highest energy at which K 3p holds most of the states is −11.55 eV, and the next band begins 2.40 eV above that."]}, "run_times": {"this_property": ["Our DFT code, r²SCAN+rVV10 single point with density of states (20 atoms, 36 k-points, 392-point k-mesh for the density of states): 3.5 min on 16 vCPUs (Intel Xeon)."]}}